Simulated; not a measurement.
{"formula": "Sr2SnSe3", "space_group": "C2/c", "property": "band gap under pressure", "method": {"name": "r²SCAN+rVV10, from cells of slightly less and more volume with the shape and atoms relaxed, at 0 K", "program": "dft", "known_error": "In our tests of r²SCAN on nine mostly stiff crystals without moments, the gap's dE/d ln V was on average 1.0 eV from the measured one and its dE/dP 7 meV per GPa, though a soft crystal's error per GPa can be many times that."}, "notes": ["The slopes leave out spin–orbit coupling, which can change them.", "The remaining notes are on the crystal's structure and ground state.", "The gap in r²SCAN+rVV10 is typically 20 to 30% too narrow, by our tests."], "structure": {"cell": {"a": 13.845, "b": 6.197, "c": 8.737, "beta": 108.4}, "sites": [["Sr", "8f", 0.1663, 0.0006, 0.0831], ["Sn", "4e", 0, 0.4882, 0.25], ["Se", "4e", 0, 0.0375, 0.25], ["Se", "8f", 0.1646, 0.4996, 0.5824]], "relaxed_in": "r²SCAN+rVV10", "starting_structure": "a calculated one from the Alexandria database"}, "values": {"gap_slope_with_pressure_meV_per_GPa": -93.8, "gap_slope_with_log_volume_eV": 4.2, "least_direct_gap_slope_with_log_volume_eV": 4.29, "hydrostatic_bulk_modulus_GPa": 44.8}, "ground_state": {"method": "r²SCAN+rVV10", "program": "dft", "energy_above_hull_meV_per_atom": 34, "band_gap_eV": 1.87, "band_gap_with_spin_orbit_eV": 1.84, "magnetic_order": "none"}, "notes_on_the_results": {"notes": ["With 2% less and more volume (steps of 0.02 in ln V), and the shape and atoms relaxed, the pressure changes by +0.94 and −0.86 GPa, which is a bulk modulus of 44.8 GPa. Each 1% of volume changes a by 0.31%, b by 0.37% and c by 0.33%, and the angles too.", "The r²SCAN+rVV10 gap changes by −86 meV when squeezed and by +82 meV when stretched, so dE/d ln V is 4.20 eV and dE/dP is −93.8 meV per GPa.", "The least direct gap changes by −88 meV when squeezed and by +83 meV when stretched, so its dE/d ln V is 4.29 eV and its dE/dP is −95.6 meV per GPa."]}, "run_times": {"this_property": ["r²SCAN+rVV10 relaxation in a fixed cell, 7 runs (12 atoms, 120 k-points): from 10 s (2 steps) to 25 s (4 steps) on 16 vCPUs, summing to 2.1 min.", "r²SCAN+rVV10 single point with band energies, 3 runs (12 atoms, 30 k-points, bands at 48 k-points): 8 to 11 s each on 16 vCPUs, summing to 28 s.", "Together these used 41 vCPU-minutes."]}}